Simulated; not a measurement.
{"fragment": "RhF2", "formula": "RhF2", "face": "MnP-type RhSi(011)", "about": "Part of a network of reactions for the thermal atomic layer deposition of RhSi on itself. The slab was cut from the crystal at rev-vdW-DF2's lattice (a = 5.570, b = 3.107, c = 6.393 Å), and is 7.0 Å thick, with its lowest 50% of atoms held and Si outermost. In rev-vdW-DF2 it had the lowest surface energy of 38 endings of 9 low-index faces that aren't polar, each in its smallest cell, at chemical potentials midway between those of the film's equilibria with its two neighbouring solids. In rev-vdW-DF2's tests of this slab with Cl, CO and an adatom, a finer k-mesh than the energies' moved an energy of adsorption by up to 0.02 eV (1.2%), and more held layers by 0.05 eV (3.8%), where the percentages are of those energies' mean size. The film is taken to be this form of the crystal, though it may grow in another, or be amorphous.", "method": "Plane-wave PAW DFT. rev-vdW-DF2 made the structures and vibrations, from starts that learned potentials proposed, and r²SCAN+rVV10, optB88-vdW and RPBE are single points on those structures. optB88-vdW is close kin to rev-vdW-DF2, so their agreement shows little, and RPBE has no dispersion, so it binds large fragments too weakly. A star marks what is adsorbed. Each fragment is alone in its cell on a clean face, where a film that grows is crowded and rough. Energies are electronic, with no zero-point energy unless they say so. The slab is Rh48Si48, with its lowest 48 atoms held, in a cell of 1.58 nm² by 22.5 Å, with a dipole correction. Its k-mesh is 2×2 shifted for structures and 2×2 shifted for energies, which are extrapolated from a Gaussian smearing of 0.2 eV. Each energy had a search for lower electronic states. rev-vdW-DF2's also tested for a magnet, and the other methods have spin only where it found one. Free molecules and solids were relaxed in rev-vdW-DF2 too, in cells and meshes of their own, and each method has one cutoff for them and the slab. Atoms count as bonded within 1.22 times the sum of their covalent radii plus 0.1 Å, and hollows of different stacking aren't told apart. Wavenumbers are with the slab held still, so by the reduced mass the stretch of a bond to one of its atoms is too low, by up to about half where that atom is much the lighter.", "search": "The learned potential PET-MAD relaxed 112 starts, which were made by docking it at random sites. It then tried 64 changes to the lowest. Another learned potential relaxed 144 more starts. DFT relaxed 1 of the proposed structures.", "known_errors": ["Against 9 binding energies of H, O and small molecules on Ru, Rh and Ir, derived from measurements, the mean absolute error was 0.33 eV (29% of the mean size) in rev-vdW-DF2, 0.49 (43%) in r²SCAN+rVV10, 0.33 (29%) in optB88-vdW and 0.29 (25%) in RPBE. In rev-vdW-DF2, all of them were too strong. RPBE's error is mostly that of NH₃ and two alkanes, which it binds too weakly or not at all. In rev-vdW-DF2, 7 differences between them of over 0.2 eV (0.61 on average) were 25% off, and 100% had the right sign. So rev-vdW-DF2 missed our pass mark (0.2 eV and 25%, with differences under 50% off and 85% right in sign). Trends between faces are barely tested. No measured case had a halogen, a precursor or a large ligand, or was on Mo or a compound.", "In all 26 whole reactions that were checked against tabulated enthalpies (of metal halides, carbonyls and RuO₄), all four methods put the way from the gaseous precursor to the film too far uphill, by a mean 1.6 to 1.9 eV a molecule (47% to 57% of the mean size). Their spread doesn't show this error, and how it's shared among the steps is unknown.", "A random 75 early fragments were searched again, about three times as hard and from another seed. In rev-vdW-DF2 that found a state over 0.1 eV lower (3% of a mean formation energy) in 6 of them, by at most 0.8 eV. The larger ones among them had had about 50 to 65 starts on PET-MAD, where later ones have 112."], "first_starts_that_became_something_else_on_PET-MAD": {"RhF* + F*": 43, "Rh* + 2 F*": 17}, "run_times": ["a search for a fragment's poses with the learned potential PET-MAD (99 atoms): 373 s on 16 vCPUs (AMD EPYC).", "relaxations with a learned potential, and not DFT (99 atoms): 18 s on one shared H100.", "rev-vdW-DF2 relaxation of a slab, 2 runs (96 to 99 atoms): 34 to 334 s each on 16 vCPUs (AMD EPYC).", "rev-vdW-DF2 single point on a slab, with a search for lower electronic states, 2 runs (96 atoms): 20 to 224 s each on 16 vCPUs (AMD EPYC).", "r²SCAN+rVV10 single point on a slab, with a search for lower electronic states (96 atoms): 98 s on 16 vCPUs (AMD EPYC).", "optB88-vdW single point on a slab, with a search for lower electronic states (96 atoms): 34 s on 16 vCPUs (AMD EPYC).", "RPBE single point on a slab, with a search for lower electronic states (96 atoms): 19 s on 16 vCPUs (AMD EPYC)."]}